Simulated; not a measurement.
{"subject": "A step of wet etching: the Ge–H bond of Ge(GeH₃)₃–H, attacked in water by H₂O₂, as an oxidant, with 3 further water molecules", "context": "The cluster is a free molecule that stands for one site of germanium, with no lattice to hold it. The etchant is met in peroxide baths. Clusters and etchants are crossed systematically, so this needn't be a workable etch, and one step's rate isn't a film's etch rate.", "cluster_smiles": "[GeH3][Ge:1]([GeH3])([GeH3])[H:2]", "etchant_smiles": "[OH:3][OH:4]", "numbered_atoms": "1 is the centre, 2 leaves it, and 3 or an atom like it attacks, and parts from 4. Protons on N, O, S and halogens are free to move, so the names are of the starting forms.", "total_charge": 0, "method": {"search": "A learned potential (OrbMol-v2), with a correction for the solvent that we fitted to DFT, searched at random for the complexes, intermediates and saddles, with protons passing directly or by way of the other molecules. It kept only paths on which the named etchant breaks the named bond, though a water may bind the centre too, and which leave the cluster's other bonds whole. So an attack by another of the molecules, on another bond or on a capping group may be faster. Most of that search ran on a quicker network that we taught to copy the potential, which then refined the lowest. All structures are closed shells, so no path by way of radicals, or of the solid's own electrons and holes, was searched.", "structures_and_vibrations": "B3LYP-D4 in PySCF, in a C-PCM continuum of water with SMD's radii (but at least 2 Å for metals), then converged the lowest candidates, followed each saddle downhill to both its ends by relaxations in short steps, and gave the vibrations, by differences of its forces. Its basis is def2-SVP on H to F, and def2-TZVP on heavier atoms without the main groups' f functions, with diffuse functions on N, chalcogens and halogens. Every structure, vibration and energy here is from DFT or beyond. ", "energies": "Final energies are single points by PySCF, in the def2-TZVPD basis with density fitting, in SMD's continuum of water at 25 °C, with SMD18's radii for Br and I and at least 2 Å for each metal. Elements past Kr have def2's scalar-relativistic core potentials, and there is no other relativity, no spin–orbit coupling and no counterpoise correction. The second continuum is C-PCM, with 1.2 times the van der Waals radii (1.32 Å for H, and at least 2.4 Å for metals) and no surface tensions. The values in a vacuum are on the same structures. There most ions with two or more negative charges don't bind their last electrons, which only the basis holds in. CCSD(T) is a composite estimate of its basis limit in a vacuum, with ωB97M-V's solvation energy added: Hartree–Fock in quadruple zeta, MP2's correlation extrapolated from triple and quadruple zeta (both by PySCF), and Psi4's DLPNO-CCSD(T) less its local MP2 in triple zeta, with its normal cut-offs, but for a tight one on pairs and looser ones on triples. The bases are jun-cc-pV(n+d)Z for H, B to F and Al to Cl, cc-pwCVnZ for the d block, and aug-cc-pwCVnZ less its highest diffuse shell for the heavier p block, with core potentials from Cu on. The d block's outer cores and the heavier p block's d shells are correlated, and other cores are frozen. On 14 small reactions of ours, the local approximation was 0.014 eV (0.6% of their mean size) from canonical CCSD(T) on average, and at most 0.04 eV (3%), and bound every complex a little too weakly.", "charges_and_bond_orders": "Charges, Wiberg's bond orders (both in intrinsic atomic orbitals) and frontier levels are ωB97M-V's in SMD. Atoms are numbered by their lines in that point's own structure, and angles are in degrees.", "free_energies": "A free energy adds to each method's energy the zero-point and thermal terms of a rigid rotor and harmonic oscillator, with Grimme's free-rotor entropy for soft modes, at 1 mol/L. Each state is the lowest arrangement that was found for it, with no symmetry number or entropy of conformers, so values are for one bond. Changes of conformer and of hydrogen bonds, the moves of protons away from an intermediate's centre or within the reactants' and products' complexes, and a metal's uptake of water are all taken to be fast.", "barriers_and_rates": "The barrier is the largest rise in free energy along the path, from the separate reactants, their complex, or any intermediate that is reached before that rise's top. B3LYP-D4, with estimated thermal terms, judges which minima off the path are so reached. But where such a minimum seemed deep enough to raise the barrier, and its way in lay within about 30 kJ/mol of that top, ωB97M-V at 25 °C settles it for all methods. Every method's barrier is along the path that is lowest by ωB97M-V, which needn't be its own lowest. Rates are Eyring's, with no tunnelling or recrossing. The continuum is that of pure water at 25 °C at every temperature, which is a rough stand-in for a hot or concentrated bath, and its own entropy is counted in the energy. Bringing molecules together costs a gas's entropy here, so a barrier from the separate reactants probably grows too fast with temperature, by roughly 15 kJ/mol in 100 K, and these rates give no reliable activation energy."}, "known_errors": "These calculations missed their check against measurements, in every method. On 31 measured rates of molecules in water, ωB97M-V's barriers are 13 kJ/mol (17%) off on average, which is over a hundredfold in rate. It orders 49 of 53 clearly different pairs of molecules' rates rightly, but its differences are about as far off as the measured ones are large. Against 19 etch rates of Si, Ge and their compounds, each taken as one site's barrier, it's 27 kJ/mol (30%) off, and orders only 16 of 21 clear pairs rightly, so it doesn't predict selectivities. Its 22 activation energies are 30 kJ/mol (51%) too low on average. No molecule tested an oxidation, fluoride's attack on Si, or any bond of Si or Ge but Si–O, and nothing tested HfO₂, ZrO₂, a low-k film or any III–V compound but AlN. For bonds of Ge, ωB97M-V rightly makes SiGe slower than Si in TMAH, but with a barrier 40 kJ/mol (46%) too high. That of Ge in H₂O₂ is 57 (83%) too high, which wrongly makes it slower than Si there, though it really etches far faster. In our oxidations by peroxides, ωB97M-V is on average 14 kJ/mol (about 12% of the barrier) above CCSD(T) at 100 highest saddles whose O–O is over 1.7 Å, by up to 49, but on average level with it at 292 shorter ones. So a barrier with a long O–O is probably too high, and its choice between two mechanisms with unlike O–O lengths is unreliable. The products' complex is the lowest oxidised form that was found, which may lie further steps beyond the last saddle. In our own tests, three new searches in place of the one, with an earlier and less thorough way of following them up, moved 102 barriers by 4 kJ/mol (6%) on average, 13 of them by over 10, and by at most 26. Converging and vibrating the structures again in a triple-zeta basis on every atom moved 21 smaller cases' barriers by 1.2 kJ/mol (1.4%) on average, and by at most 4. The forces leave out the grid's response. Adding it, on a finer grid, moved 34 structures' free energies by 0.3 kJ/mol on average (0.4% of a typical barrier), and by at most 3.", "separate_reactants": {"about": "The zero of every level is the cluster alone at 1 mol/L, and the etchant together with its waters at 1 mol/L, each in the continuum.", "cluster": {"centre": "Ge2", "centre's_charge": 0.02, "centre's_neighbours": [{"atoms": "Ge2–H8", "group": "H, which leaves", "length_ang": 1.548, "bond_order": 0.96, "charge": -0.07}, {"atoms": "Ge2–Ge1", "group": "GeH₃", "length_ang": 2.437, "bond_order": 0.99, "charge": 0.28, "angle_from_the_leaving_atom": 109}, {"atoms": "Ge2–Ge3", "group": "GeH₃", "length_ang": 2.438, "bond_order": 0.99, "charge": 0.28, "angle_from_the_leaving_atom": 109}, {"atoms": "Ge2–Ge4", "group": "GeH₃", "length_ang": 2.438, "bond_order": 0.99, "charge": 0.28, "angle_from_the_leaving_atom": 109}], "highest_filled_eV": -9.278, "lowest_empty_eV": 1.232}, "etchant_with_its_waters": {"molecules": "H₂O₂ + 3 H₂O", "highest_filled_eV": -10.452}}, "mechanism": "oxidation in one step", "lowest_path_found": [{"point": "the reactants' complex", "molecules": "Ge₄H₁₀ + H₂O₂ + 3 H₂O", "free_energy_at_25_C_kJ_per_mol": {"ωB97M-V": 27.9, "PBE0-D3(BJ)": 26.7, "r²SCAN-D4": 28.1, "LC-ωPBE-D3(BJ)": 26.4, "ωB97M-V in C-PCM": 46.3}, "energy_without_thermal_terms_by_ωB97M-V_kJ_per_mol": -25.5, "centre": "Ge2", "centre's_charge": 0.02, "centre's_neighbours": [{"atoms": "Ge2–H5", "group": "H, which leaves", "length_ang": 1.549, "bond_order": 0.96, "charge": -0.06}, {"atoms": "Ge2–Ge1", "group": "GeH₃", "length_ang": 2.439, "bond_order": 0.99, "charge": 0.28, "angle_from_the_leaving_atom": 108}, {"atoms": "Ge2–Ge3", "group": "GeH₃", "length_ang": 2.439, "bond_order": 0.99, "charge": 0.28, "angle_from_the_leaving_atom": 107}, {"atoms": "Ge2–Ge4", "group": "GeH₃", "length_ang": 2.438, "bond_order": 0.99, "charge": 0.28, "angle_from_the_leaving_atom": 108}]}, {"point": "saddle 1", "what": "Between the two ends of its descents, Ge2–O7 forms, H5–O7 forms, Ge2–H5 breaks, O6–O7 breaks, H21 moves from O7 to O9, H22 moves from O8 to O10, H25 moves from O9 to O8 and H27 moves from O10 to O6.", "unstable_mode_per_cm": "855i", "that_mode_mostly_changes": ["H5–O7", "Ge2–H5"], "free_energy_at_25_C_kJ_per_mol": {"ωB97M-V": 152.2, "PBE0-D3(BJ)": 116.6, "r²SCAN-D4": 79.2, "LC-ωPBE-D3(BJ)": 173.3, "ωB97M-V in C-PCM": 164.3}, "energy_without_thermal_terms_by_ωB97M-V_kJ_per_mol": 109.5, "centre": "Ge2", "centre's_charge": 0.06, "centre's_neighbours": [{"atoms": "Ge2–H5", "group": "H, which leaves", "length_ang": 1.665, "bond_order": 0.63, "charge": 0.05}, {"atoms": "Ge2–Ge1", "group": "GeH₃", "length_ang": 2.44, "bond_order": 0.98, "charge": 0.29, "angle_from_the_leaving_atom": 105}, {"atoms": "Ge2–Ge3", "group": "GeH₃", "length_ang": 2.441, "bond_order": 0.97, "charge": 0.31, "angle_from_the_leaving_atom": 103}, {"atoms": "Ge2–Ge4", "group": "GeH₃", "length_ang": 2.438, "bond_order": 0.98, "charge": 0.3, "angle_from_the_leaving_atom": 105}, {"atoms": "Ge2–O7", "group": "OH(O)", "length_ang": 2.964, "bond_order": 0.12, "charge": -0.47, "hydrogen_bonds_accepted": 0, "angle_from_the_leaving_atom": 9}], "other_changing_bonds": [{"atoms": "H5–O7", "length_ang": 1.344, "bond_order": 0.3}, {"atoms": "O6–O7", "length_ang": 1.772, "bond_order": 0.65}], "other_imaginary_modes_counted_as_real_per_cm": ["4i"]}, {"point": "the products' complex", "molecules": "Ge₄H₁₀O + 4 H₂O", "free_energy_at_25_C_kJ_per_mol": {"ωB97M-V": -333.6, "PBE0-D3(BJ)": -334.6, "r²SCAN-D4": -334.3, "LC-ωPBE-D3(BJ)": -335.4, "ωB97M-V in C-PCM": -324.0}, "energy_without_thermal_terms_by_ωB97M-V_kJ_per_mol": -392.7, "centre": "Ge2", "centre's_charge": 0.44, "centre's_neighbours": [{"atoms": "Ge2–H5", "group": "H(O), which leaves", "length_ang": 3.689, "bond_order": 0, "charge": 0.4}, {"atoms": "Ge2–Ge1", "group": "GeH₃", "length_ang": 2.449, "bond_order": 0.95, "charge": 0.25}, {"atoms": "Ge2–Ge3", "group": "GeH₃", "length_ang": 2.439, "bond_order": 0.97, "charge": 0.28}, {"atoms": "Ge2–Ge4", "group": "GeH₃", "length_ang": 2.445, "bond_order": 0.96, "charge": 0.27}, {"atoms": "Ge2–O7", "group": "OH", "length_ang": 1.851, "bond_order": 0.72, "charge": -0.85, "hydrogen_bonds_accepted": 1}], "imaginary_modes_counted_as_real_per_cm": ["9i"]}], "barrier": {"at_25_C_kJ_per_mol": {"ωB97M-V": 152.2, "PBE0-D3(BJ)": 116.6, "r²SCAN-D4": 79.2, "LC-ωPBE-D3(BJ)": 173.3, "ωB97M-V in C-PCM": 164.3}, "range_over_the_methods_kJ_per_mol": 94.1, "that_range_as_percent_of_ωB97M-V's_barrier": 62, "by_ωB97M-V_it_runs": "from the separate reactants to saddle 1", "its_parts_by_ωB97M-V_kJ_per_mol": {"energy_in_a_vacuum": 75.1, "the_continuum": 34.4, "zero_point_energy": -6.7, "thermal_enthalpy": 2.3, "minus_T_times_entropy": 47.1}, "the_same_rise_by_the_structures'_B3LYP-D4_kJ_per_mol": 108.8}, "rates": [{"celsius": 25, "barrier_by_ωB97M-V_kJ_per_mol": 152.2, "log10_of_the_rate_per_second_with_1_mol_per_L_of_etchant": {"ωB97M-V": -13.9, "PBE0-D3(BJ)": -7.6, "r²SCAN-D4": -1.1, "LC-ωPBE-D3(BJ)": -17.6, "ωB97M-V in C-PCM": -16.0}, "log10_of_the_dilute_rate_constant_from_the_separate_reactants_by_ωB97M-V_L_per_mol_s": -13.9}, {"celsius": 80, "barrier_by_ωB97M-V_kJ_per_mol": 161.6, "log10_of_the_rate_per_second_with_1_mol_per_L_of_etchant": {"ωB97M-V": -11.0, "PBE0-D3(BJ)": -5.8, "r²SCAN-D4": -0.2, "LC-ωPBE-D3(BJ)": -14.2, "ωB97M-V in C-PCM": -12.8}}], "net_reaction": {"about": "That bond's reaction with the neutral reagent, between separate molecules in the continuum with no explicit water, each at 1 mol/L but for water, which is pure. The path's own products may differ from these, as by taking up water. Against eight measured equilibria, ωB97M-V's net reactions are 28 kJ/mol (109%) too favourable for the four in which HF replaces a borate's OH, and 6 (47%) off on average for the rest.", "smiles": "OO + [GeH3][GeH]([GeH3])[GeH3] >> O + [OH][Ge]([GeH3])([GeH3])[GeH3]", "free_energy_at_25_C_kJ_per_mol": {"ωB97M-V": -348.3, "PBE0-D3(BJ)": -343.7, "r²SCAN-D4": -345.5, "LC-ωPBE-D3(BJ)": -348.1, "CCSD(T)": -357.7, "ωB97M-V in C-PCM": -339.7}, "energy_without_thermal_terms_by_ωB97M-V_kJ_per_mol": -363.6}, "starts_in_the_search": 8839, "doubts": ["Some of these results are doubtful; see the notes after them."], "series": ["Ge–H, with H or GeH₃ on the centre, in which what changes is the number of GeH₃ groups on the centre", "Ge–H, with OH or GeH₃ on the centre, in which what changes is the number of GeH₃ groups on the centre", "Ge–H, with F or GeH₃ on the centre, in which what changes is the number of GeH₃ groups on the centre", "Ge–H, with SiH₃ or GeH₃ on the centre, in which what changes is the number of GeH₃ groups on the centre", "M–H with three M′H₃ groups, in which what changes is the elements M and M′", "Ge(GeH₃)₃–H with each etchant"], "structures_ang": {"the separate cluster": ["Ge -1.952 -0.707 1.010", "Ge -0.328 0.468 -0.377", "Ge 1.312 1.591 1.034", "Ge 0.790 -1.099 -1.873", "H -2.678 0.264 1.966", "H -1.239 -1.776 1.866", "H -3.017 -1.417 0.147", "H -1.069 1.530 -1.226", "H 0.633 2.601 1.985", "H 2.067 0.556 1.895", "H 2.350 2.356 0.183", "H 1.827 -0.380 -2.762", "H 1.528 -2.177 -1.052", "H -0.224 -1.810 -2.795"], "the reactants' complex": ["Ge -1.138 -1.840 0.277", "Ge -2.040 -0.417 -1.486", "Ge -0.319 0.359 -3.031", "Ge -3.237 1.471 -0.511", "H -3.050 -1.261 -2.302", "O 2.101 1.287 2.916", "O 1.458 0.107 3.443", "O 2.630 -1.803 1.962", "O 0.747 1.531 0.549", "O 2.287 -0.561 -0.440", "H -0.521 -0.996 1.408", "H -2.264 -2.704 0.888", "H -0.052 -2.789 -0.272", "H -0.945 0.714 -4.398", "H 0.394 1.616 -2.493", "H 0.746 -0.735 -3.263", "H -3.754 2.435 -1.600", "H -4.445 0.996 0.325", "H -2.298 2.267 0.422", "H 1.591 1.456 2.083", "H 1.917 -0.630 2.947", "H 2.545 -1.410 1.055", "H 3.584 -1.877 2.118", "H -0.199 1.319 0.597", "H 0.793 2.367 0.059", "H 1.772 -1.086 -1.072", "H 1.694 0.182 -0.183"], "saddle 1": ["Ge -1.680 0.394 -1.683", "Ge -1.513 0.514 0.749", "Ge -2.299 2.618 1.704", "Ge -2.357 -1.483 1.865", "H 0.119 0.537 1.075", "O 3.155 -0.160 1.079", "O 1.417 0.190 1.059", "O 1.750 -1.129 -2.688", "O 0.960 -2.081 -0.259", "O 3.519 0.564 -1.493", "H -3.026 0.987 -2.146", "H -1.597 -1.072 -2.153", "H -0.534 1.191 -2.339", "H -3.822 2.738 1.489", "H -1.603 3.810 1.017", "H -2.002 2.664 3.215", "H -1.772 -2.743 1.193", "H -1.963 -1.481 3.355", "H -3.894 -1.534 1.755", "H 3.385 0.553 1.698", "H 1.236 -0.684 0.588", "H 2.409 -0.485 -2.319", "H 1.047 -0.578 -3.065", "H 0.006 -2.255 -0.244", "H 1.165 -1.800 -1.188", "H 4.444 0.405 -1.733", "H 3.451 0.321 -0.529"], "the products' complex": ["Ge -1.115 1.513 -0.885", "Ge -0.096 -0.669 -1.332", "Ge -1.749 -2.435 -1.637", "Ge 1.595 -0.536 -3.093", "H -1.782 -1.803 1.746", "O -0.986 -1.476 2.193", "O 0.792 -1.211 0.199", "O 1.257 2.252 2.572", "O -1.209 1.136 2.944", "O 2.634 0.725 0.783", "H -1.629 2.121 -2.208", "H -0.086 2.481 -0.269", "H -2.312 1.386 0.082", "H -2.631 -2.126 -2.863", "H -2.651 -2.527 -0.388", "H -1.062 -3.799 -1.850", "H 2.665 0.512 -2.717", "H 0.948 -0.118 -4.430", "H 2.293 -1.899 -3.285", "H -0.306 -1.405 1.468", "H 1.481 -0.541 0.439", "H 1.682 2.278 3.443", "H 0.367 1.842 2.730", "H -1.797 1.555 2.297", "H -1.174 0.183 2.669", "H 2.715 1.248 -0.029", "H 2.155 1.313 1.422"]}, "notes_on_the_results": {"doubts": ["The structures' own method gives a barrier 43 kJ/mol lower, so ωB97M-V's own saddle may lie elsewhere."]}, "run_times": ["search by a learned potential (OrbMol-v2) plus a model of solvation (27 atoms): 742 s on 32 vCPUs (AMD EPYC).", "convergence of saddles, with the descents to their ends, by B3LYP-D4 in C-PCM water, in PySCF (27 atoms): 1,476 s on 16 vCPUs (AMD EPYC).", "relaxation of the lowest candidates by B3LYP-D4 in C-PCM water, in PySCF, 2 runs (27 atoms): 454 to 485 s each on 16 vCPUs (AMD EPYC, Intel Xeon).", "vibrations by B3LYP-D4 in C-PCM water, in PySCF, 3 runs (27 atoms): 609 to 1,040 s each on 32 vCPUs (AMD EPYC, Intel Xeon).", "search by a learned potential (OrbMol-v2) plus a model of solvation, 3 runs (13 to 15 atoms): 23 to 121 s each on 16 vCPUs (AMD EPYC).", "relaxation of the lowest candidates by B3LYP-D4 in C-PCM water, in PySCF, 2 runs (14 to 15 atoms): 34 to 80 s each on 8 vCPUs (AMD EPYC, Intel Xeon).", "vibrations by B3LYP-D4 in C-PCM water, in PySCF, 2 runs (14 to 15 atoms): 192 to 257 s each on 16 vCPUs (AMD EPYC).", "relaxation of the lowest candidates by B3LYP-D4 in C-PCM water, in PySCF, 3 runs (3 to 13 atoms): 17 to 130 s each on 4 vCPUs (AMD EPYC).", "vibrations by B3LYP-D4 in C-PCM water, in PySCF, 3 runs (3 to 13 atoms): 7 to 184 s each on 4 vCPUs (AMD EPYC, Intel Xeon).", "search by a learned potential (OrbMol-v2) plus a model of solvation, 2 runs (3 to 4 atoms): 10 to 60 s each on 4 vCPUs (AMD EPYC).", "def2-TZVPD single points in PySCF, in four functionals in SMD water, and in ωB97M-V also in C-PCM and a vacuum, 3 runs (27 atoms): 609 to 807 s each on 8 vCPUs (AMD EPYC, Intel Xeon).", "def2-TZVPD single points in PySCF, in four functionals in SMD water, and in ωB97M-V also in C-PCM and a vacuum, 5 runs (3 to 15 atoms): 18 to 275 s each on 4 vCPUs (AMD EPYC, Intel Xeon)."]}